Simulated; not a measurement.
{"formula": "LaCuO2", "space_group": "R-3m", "property": "point defect", "of": {"defect": "C on O's site"}, "method": {"name": "HSE06 supercell at one k-point, with the atoms held where r²SCAN left them after a search in PBEsol, and corrected for its size", "program": "VASP 6.6.1, with our DFT code for the band gap and the permittivities, and pydefect 0.10.1 for the correction", "known_error": "Only two deep acceptors' levels were checked, which were 0.06 and 0.13 eV deeper than measured."}, "notes": ["Charges from +4 to −2 were calculated, in a supercell of 48 atoms whose images lie 9.8 Å apart. There, at one mean-value k-point, away from Γ, VASP relaxed 23 defect structures with PBEsol, and then, with r²SCAN, the best at each charge that the defect held. A relaxation stops, often at its first step in the second functional, once it is predicted to gain under 4 meV more in the first or 8 meV in the second, and that gain is counted. One that runs out of steps may have up to 50 meV left. The size correction (after Kumagai and Oba) uses a static permittivity of 8.3 to 14.2 by axis.", "The remaining notes are on the crystal's structure and ground state.", "r²SCAN binds monovalent Cu in oxides too weakly against divalent Cu and the metal, by about 0.1 eV for each Cu atom in our test against measurement. So it makes Cu₂O unstable against CuO and Cu, though the real one is stable.", "r²SCAN puts Cu's and Ag's filled d levels too high, so such a compound's gap is typically 0.8 to 1.5 eV too narrow, and can close."], "caution": "Some of these results are doubtful; see the notes after them.", "structure": {"cell": {"a": 3.853, "c": 16.889}, "sites": [["La", "3a", 0, 0, 0], ["Cu", "3b", 0, 0, 0.5], ["O", "6c", 0, 0, 0.3937]], "relaxed_in": "r²SCAN", "starting_structure": "a measured one from the Crystallography Open Database"}, "values": {"host_band_gap_eV": 3.87, "stable_charges": null, "transition_levels": [{"charges": "+4/+3", "above_valence_band_eV": 0.46, "below_conduction_band_eV": 3.4}, {"charges": "+3/0", "above_valence_band_eV": null, "below_conduction_band_eV": null}, {"charges": "0/-1", "above_valence_band_eV": 2.36, "below_conduction_band_eV": 1.51}, {"charges": "-1/-2", "above_valence_band_eV": 3.0, "below_conduction_band_eV": 0.87}]}, "ground_state": {"method": "r²SCAN", "program": "our DFT code", "energy_above_hull_meV_per_atom": 19, "magnetic_order": "none"}, "notes_on_the_results": {"notes": ["VASP then ran HSE06 on eight of the defect's structures and on the perfect cell, with the atoms held. Those are the states that were stable in r²SCAN or might become so, and the hybrid hasn't tested any other charge. The valence-band top is the perfect cell's highest level, moved by r²SCAN's step from its k-point to the true top, and the gap of 3.9 eV is HSE06's by our DFT code.", "The study in r²SCAN has these doubts. The closed shell at a charge of +2 came out unstable beside a stable open one, from whose structure it wasn't started. So a lower form or spin of it may have been missed, and its energy and levels aren't settled. The hybrid ran only on its structures, so a level beside a charge of +2 isn't settled here either.", "As the Fermi level rises through the gap, the defect's charge seems to go from +4 to +3, then 0, then −1, then −2. (+4/+3) lies 0.46 eV above the valence-band top and 3.40 eV below the conduction-band bottom. (+3/0) isn't settled, and came out 0.70 eV above the valence-band top and 3.16 eV below the conduction-band bottom. It takes more than one electron at once (negative U), and there the charge +2 lies 0.23 eV higher and +1 lies 0.38 eV higher. (0/−1) lies 2.36 eV above the valence-band top and 1.51 eV below the conduction-band bottom. (−1/−2) lies 3.00 eV above the valence-band top and 0.87 eV below the conduction-band bottom.", "Counting from the valence-band top, the study from r²SCAN's energies, in the same gap, has (+4/+3) at 0.66 eV; (+3/0) at 0.97 eV; (0/−1) at 2.46 eV; (−1/−2) at 3.08 eV. Not all of that study's levels are settled.", "At a charge of −2, it has 1 Cu at 1.77 Å and 3 La at 2.43 Å, where O had 1 Cu at 1.79 Å and 3 La at 2.45 Å. At a charge of −1, with one unpaired electron and 49% of the atoms' spin on one C, it has 1 Cu at 1.76 Å and 3 La at 2.42 to 2.54 Å, where O had 1 Cu at 1.79 Å and 3 La at 2.45 Å. At a charge of 0, with two unpaired electrons and 54% of the atoms' spin on one C, it has 1 Cu at 1.76 Å and 3 La at 2.59 Å, where O had 1 Cu at 1.79 Å and 3 La at 2.45 Å. At a charge of +3, with one unpaired electron and 71% of the atoms' spin on two Cu and one C, it has 1 O at 1.31 Å and 1 Cu at 1.81 Å, where O had 1 Cu at 1.79 Å and 3 La at 2.45 Å (of which 3 La are now 2.97 to 4.81 Å away), and lies 2.2 Å off the site, and one O atom has moved 1.5 Å towards the defect's site. At a charge of +4, it has 1 O at 1.23 Å and 1 Cu at 1.75 Å, where O had 1 Cu at 1.79 Å and 3 La at 2.45 Å (of which 3 La are now 3.08 to 4.62 Å away), and lies 1.9 Å off the site, and one O atom has moved 1.6 Å towards the defect's site.", "At a charge of +4, HSE06 leaves a force of 1.5 eV/Å, net of any in the perfect cell, on an atom, so that state might gain up to some tenths of an eV by relaxing.", "Much of the conduction-band bottom lies on La, whose 4f levels r²SCAN misplaces, so the defect's levels are less sure than usual.", "No charge more positive than +4 was calculated, though it may reach one, so a level may be missing. Each charge's spin was chosen in PBEsol, at a k-point that splits degenerate levels, so a higher one may be the true one. At a charge of +3 it has moved so far that it is really an interstitial beside a vacancy. Only the nearest neighbours are listed, so longer bonds may be left out.", "HSE06 often makes so wide a gap too narrow, by a few tenths of an eV or, in the widest, by over 2 eV, so levels may lie further from one edge or both than is given, and one just inside the true gap may be missed."]}, "run_times": {"this_property": ["Our DFT code, r²SCAN single point (4 atoms, 196 k-points): 6 s on 4 vCPUs (AMD EPYC).", "Our DFT code, HSE06 single point with band energies (4 atoms, 196 k-points, bands at 1 k-point): 17 s on 16 vCPUs (AMD EPYC).", "Our DFT code, r²SCAN single point with band energies (4 atoms, 256 k-points, bands at 4 k-points): 6 s on 4 vCPUs (AMD EPYC).", "Our DFT code, r²SCAN DFPT Γ-point phonons, permittivity and Born charges with their ground state (4 atoms, 196 k-points, further k-points of its own for the field's response): 22 s on 4 vCPUs (AMD EPYC).", "pydefect, finite-size charge corrections, 35 runs: 2 to 4 s each on 4 vCPUs (AMD EPYC), summing to 82 s.", "Its runs, timed or not, include those on the perfect crystal, and the semilocal search for the defect's structures."]}}